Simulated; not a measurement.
{"formula": "Ga2Te5", "space_group": "I4/m", "property": "point defect", "of": {"defect": "Te vacancy", "site": ["Te", "2a", 0, 0, 0]}, "method": {"name": "r²SCAN+rVV10 supercell at one k-point, searched from several starting structures in PBEsol, corrected for its size, and set against HSE06's band edges", "program": "VASP 6.6.1, with our DFT code for the band edges and the permittivity, and pydefect 0.10.1 for the correction", "known_error": "Seven anion vacancies' levels were 0.6 eV from measured ones on average; formation energies were 0.5 eV off for Schottky and Frenkel pairs, nearly all in halides, and a like calculation of neutral oxygen vacancies was 0.8 eV off."}, "notes": ["Charges from +2 to −2 were calculated, in a supercell of 56 atoms whose images lie 13.2 Å apart. There, at one mean-value k-point, away from Γ, VASP relaxed 17 defect structures with PBEsol, and then, with r²SCAN+rVV10, the best at each charge that the defect held. A relaxation stops, often at its first step in the second functional, once it is predicted to gain under 4 meV more in the first or 8 meV in the second, and that gain is counted. One that runs out of steps may have up to 50 meV left. The size correction (after Kumagai and Oba) uses a static permittivity of 13 to 27 by axis. Of two sites it is on the one that is lowest at a charge of 0, by 0.55 eV in PBEsol. Its other charges were started only there, and on another site its levels may differ.", "Only the nearest neighbours are listed, so longer bonds may be left out.", "The remaining notes are on the crystal's structure and ground state.", "Without spin–orbit coupling, a narrow gap in r²SCAN+rVV10 of a compound of Sb, Te, Hg or Tl can be too wide as well as too narrow."], "caution": "Some of these results are doubtful; see the notes after them.", "structure": {"cell": {"a": 8.004, "c": 6.862}, "sites": [["Ga", "4d", 0, 0.5, 0.25], ["Te", "2a", 0, 0, 0], ["Te", "8h", 0.1855, 0.3303, 0]], "relaxed_in": "r²SCAN+rVV10", "starting_structure": "a calculated one from the Materials Project"}, "values": {"host_band_gap_eV": 1.51, "stable_charges": null, "transition_levels": [{"charges": "-1/-2", "above_valence_band_eV": null, "below_conduction_band_eV": null}], "formation_energy_with_fermi_level_at_valence_band_top_eV": {"-1": null, "-2": 2.53}, "formation_energy_with_fermi_level_in_mid_gap_eV": 1.02, "growth_for_these_energies": {"favours_the_defect": "most", "chemical_potentials_from_elements_at_0_K_eV": {"Te": -0.05}, "in_equilibrium_with": ["solid Ga₂Te₃ from the Materials Project"]}, "opposite_growth": {"chemical_potentials_from_elements_at_0_K_eV": {"Te": 0.0}, "in_equilibrium_with": ["elemental Te"], "adds_to_formation_energy_eV": 0.05}}, "ground_state": {"method": "r²SCAN+rVV10", "program": "our DFT code", "energy_above_hull_meV_per_atom": 0, "magnetic_order": "none"}, "notes_on_the_results": {"notes": ["Aligned by the mean electrostatic potential, HSE06's valence-band top lies 0.17 eV below r²SCAN+rVV10's, and its conduction-band bottom 0.18 eV above r²SCAN+rVV10's, whose gap is 1.17 eV with the supercell's settings. These values leave out spin–orbit coupling, which narrows the ground state's gap by 0.05 eV. Unless it is said below, a deep level stays put while those edges move, so its depth changes by that edge's shift.", "The level (−1/−2) isn't settled: at a charge of −1, its hole might trap itself in so polar a crystal, and no distortion that would trap it was calculated. Whatever that state's energy, the charges 0 and −2 cross 0.42 eV above the valence-band top and 1.10 eV below the conduction-band bottom.", "At a charge of 0, one Te atom nearby moves 1.7 Å, to lie between two empty sites, and then has 2 Ga at 2.75 Å and 1 Te at 2.90 Å. At a charge of −2, its 4 nearest Te (at first 3.03 Å away) move by under 0.05 Å on average.", "These further numbers aren't settled. A state at a charge of −1 isn't counted, since a carrier might trap itself more deeply. If it is counted, then by r²SCAN+rVV10's own states, at +2, +1, 0, −1 and −2, (0/−1) lies 0.16 eV above the valence-band top, and (−1/−2) lies 0.67 eV above the valence-band top.", "A separate search, for the crystal's doping limits, found this defect lower, with a formation energy at the valence-band top of 1.05 eV at a charge of +2 and 1.86 eV at −1, though perhaps on another site. So a stable charge or a level may be missing or wrong here. Whether a charge more positive than −1 is stable isn't known, since that turns on an energy that this method can't give.", "These numbers aren't settled, and are only for information. The charges that came out stable are 0 and −2. With the Fermi level at the valence-band top, the formation energy came out at 1.93 eV at a charge of +2, 1.73 eV at +1, 1.70 eV at 0 and 2.48 eV or less at −1. A bound isn't a run's energy, but that of the next charge with a weakly bound carrier added. Counted from the valence-band top, the runs put the level (0/−2) at 0.42 eV.", "With the Fermi level less than 0.25 eV below the conduction-band bottom its energy is below zero, so it would form until it had pushed the Fermi level back.", "The remaining notes are on the crystal's structure and ground state.", "Only estimates put some other structures of this formula higher, so one may still be lower. They rest on stored DFT results in our DFT code's r²SCAN, shifted by a fit to the scale of our DFT code's r²SCAN+rVV10. Only the shift depends on structures that a learned potential relaxed."]}, "run_times": {"this_property": ["Our DFT code, r²SCAN single point, 2 runs (7 atoms): 4 s (45 k-points) and 6 s (192 k-points) on 4 vCPUs (AMD EPYC).", "Our DFT code, r²SCAN single point with band energies, 3 runs (7 atoms): from 6 s (45 k-points, bands at 30 k-points) to 7 s (108 k-points, bands at 4 k-points) on 4 vCPUs (AMD EPYC), summing to 20 s.", "Our DFT code, HSE06 single point with band energies (7 atoms, 4×4×4 k-mesh, bands at 3 k-points): 37 s on 16 vCPUs (AMD EPYC).", "Our DFT code, r²SCAN DFPT Γ-point phonons, permittivity and Born charges with their ground state (7 atoms, 96 k-points, 7×7×7 k-mesh for the density and further k-points of its own for the field's response): 48 s on 16 vCPUs (AMD EPYC).", "pydefect, finite-size charge corrections, 16 runs: 2 to 3 s each on 4 vCPUs (AMD EPYC), summing to 34 s.", "Its runs, timed or not, include those on the perfect crystal, and any on an element, but not those behind its hull of competing phases."]}}